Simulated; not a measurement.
{"formula": "NaY(BH4)4", "space_group": "Cmcm", "property": "refractive index and optical absorption", "method": {"name": "r²SCAN by independent particles, moved to HSE06's gap, without excitons, local fields, phonons or spin–orbit coupling", "program": "dft", "known_error": "In our tests on 54 crystals with direct gaps over 1.2 eV, it missed the refractive index measured below the gap by 3% on average, while Abbe numbers were about a quarter too high, and absorption near the edge was often only half the measured."}, "notes": ["The onsets share the error of HSE06's gap. In our tests on 19 crystals other than halides to which it gave over 6 eV, HSE06 missed the measured gap, mostly an edge of absorption, by 0.65 eV on average, and was usually too narrow.", "Coordinates of k are in the reciprocal axes of the conventional cell.", "The remaining notes are on the crystal's structure and ground state.", "The gap in r²SCAN is typically 20 to 30% too narrow, by our tests."], "values": {"refractive_index_at_long_wavelengths": 1.57, "electronic_permittivity": 2.46, "refractive_index_at_589_nm": 1.59, "birefringence_at_long_wavelengths": 0.002, "birefringence_at_589_nm": 0.002, "abbe_number": 42, "onset_of_direct_absorption_at_1_per_μm_eV": 7.25, "onset_above_band_gap_eV": 0.19, "onset_of_direct_absorption_at_10_per_μm_eV": 7.46, "direct_absorption_at_589_nm_per_μm": 0, "efficiency_of_an_ideal_solar_cell_0.5_μm_thick_by_direct_absorption_percent": 0.0}, "structure": {"cell": {"a": 8.393, "b": 12.166, "c": 9.037}, "sites": [["Na", "4a", 0, 0, 0], ["Y", "4c", 0, 0.3496, 0.25], ["B", "8f", 0, 0.2316, 0.0286], ["B", "8g", 0.2424, 0.466, 0.25], ["H", "8f", 0, 0.1766, 0.5813], ["H", "8f", 0, 0.3296, 0.5046], ["H", "8g", 0.1374, 0.0197, 0.25], ["H", "8g", 0.2284, 0.867, 0.25], ["H", "16h", 0.1184, 0.2151, 0.1066], ["H", "16h", 0.1601, 0.4858, 0.1405]], "relaxed_in": "r²SCAN", "starting_structure": "a calculated one from the Materials Project"}, "ground_state": {"method": "r²SCAN", "program": "dft", "energy_above_hull_meV_per_atom": 15, "magnetic_order": "none"}, "notes_on_the_results": {"notes": ["Every transition is moved up by 0.78 eV, which makes the least direct gap 7.06 eV, as in HSE06. That is also its band gap.", "The transition across r²SCAN's least direct gap, at the zone-boundary point k = (0, 1, 0), is forbidden or nearly so: its Kane energy 2|p|²/m is under 0.01 eV. The first transition at that point whose mean Kane energy is 1 eV or more lies 0.19 eV higher.", "Some polarisation reaches 1 per μm at 7.23 eV, and at 7.42 eV all of them do, a spread of 0.19 eV. By axis, it is first reached at 7.28 eV along a, 7.23 eV along b and 7.42 eV along c.", "Up to 14 eV, the mean ε₂, smoothed, has peaks of 6.6 at 8.1 eV and 3.5 at 11.0 eV."]}, "run_times": {"this_property": ["HSE06 single point with band energies (44 atoms, 16 k-points, bands at 6 k-points): 26 s on 16 vCPUs (AMD EPYC).", "r²SCAN single point with independent-particle optics, 2 runs (44 atoms, 45 k-points): 13 s (1 k-point for the optics, 89 empty bands) and 2.1 min (127 empty bands) on 16 vCPUs (AMD EPYC).", "Together these used 45 vCPU-minutes."]}}